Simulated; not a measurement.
{"fragment": "Rh(cod)Cp", "formula": "RhC13H17", "covered_by": "NH*, 14 in the cell, or 7.9 a nm²", "abbreviations": {"cod": "1,5-cyclooctadiene, C8H12", "Cp": "cyclopentadienyl, C5H5"}, "face": "Rh(211)", "about": "Part of a network of reactions for the thermal atomic layer deposition of Rh on itself. The slab was cut from the crystal at rev-vdW-DF2's lattice (a = 3.811 Å), and is 8.4 Å thick, with its lowest 50% of atoms held. It has (111) terraces three atoms wide, between (100) steps. In rev-vdW-DF2's tests of this slab with Cl, CO and an adatom, a finer k-mesh than the energies' moved an energy of adsorption by up to 0.02 eV (1.3%), a wider cell (where the site was the same) by 0.006 eV (0.4%), and more held layers by 0.03 eV (1.7%), where the percentages are of those energies' mean size. The clean slab has no moment in rev-vdW-DF2, but r²SCAN+rVV10 has a magnetic state that is 2 meV an atom lower, which isn't used.", "method": "Plane-wave PAW DFT in our DFT code. rev-vdW-DF2 made the structures and vibrations, from starts that learned potentials proposed, and r²SCAN+rVV10, optB88-vdW and RPBE are single points on those structures. optB88-vdW is close kin to rev-vdW-DF2, so their agreement shows little. RPBE has no dispersion, so it binds large fragments too weakly, to the slab and to each other. A star marks what is adsorbed. Energies are electronic, with no zero-point energy unless they say so. PET-MAD ran with D3 dispersion. The slab is Rh120, with its lowest 60 atoms held, in a cell of 1.78 nm² by 30 Å, with a dipole correction. Its k-mesh is 2×2 shifted for structures and 2×2 shifted for energies, which are extrapolated from a Gaussian smearing of 0.2 eV. Each energy had a search for lower electronic states. rev-vdW-DF2's also tested for a magnet, and the other methods have spin only where it found one. In a bond or a structure the slab's atoms are marked (s) and the layer's (l), and z is from the slab's highest atom under the layer alone. Atoms count as bonded within 1.22 times the sum of their covalent radii plus 0.1 Å, and hollows of different stacking aren't told apart. Wavenumbers are with the slab held still, so by the reduced mass the stretch of a bond to one of its atoms is too low, by up to about half where that atom is much the lighter. The layer is held still too, so the stretch of a heavy atom's bond to one of its light atoms can be several times too low. The layer's copies are spectators, and whatever the equation names is added to them. Every structure has that same count, which stay whole on the slab but are arranged anew, and its energy is taken against the layer alone, as its own search arranged it, which needn't be the lowest way. What is added can squeeze the spectators into the rest of a small cell, which can cost more than on a wide face at this coverage. Only a metal atom that is added, bare or in a complex, may bond to spectators, and not if one of its ligands is their like. Any other bond to one counts as another species, and so as another step. Whether such a layer would form, or last at a process's temperature, isn't tested here.", "the_layer_alone_in_rev-vdW-DF2": {"copies_by_their_bonds": {"N to 3 Rh": 10, "N to 4 Rh": 4}}, "known_errors": ["Against 9 binding energies of H, O and small molecules on Ru, Rh and Ir, derived from measurements, the mean absolute error was 0.33 eV (29% of the mean size) in rev-vdW-DF2, 0.49 (43%) in r²SCAN+rVV10, 0.33 (29%) in optB88-vdW and 0.29 (25%) in RPBE. In rev-vdW-DF2, all of them were too strong. RPBE's error is mostly that of NH₃ and two alkanes, which it binds too weakly or not at all. In rev-vdW-DF2, 7 differences between them of over 0.2 eV (0.61 on average) were 25% off, and 100% had the right sign. So rev-vdW-DF2 missed our pass mark (0.2 eV and 25%, with differences under 50% off and 85% right in sign). Trends between faces are barely tested. No measured case had a halogen, a precursor or a large ligand, or was on Mo or a compound.", "In all 26 whole reactions that were checked against tabulated enthalpies (of metal halides, carbonyls and RuO₄), all four methods put the way from the gaseous precursor to the film too far uphill, by a mean 1.6 to 1.9 eV a molecule (47% to 57% of the mean size). Their spread doesn't show this error, and how it's shared among the steps is unknown.", "That check is of clean faces. Among spectators only two values were checked, water's binding among O on Ru and CO's barrier to burning among O on Rh (with 0.44 of a layer, against the measured 0.5), and the mean absolute error was 0.18 eV (20% of the mean size) in rev-vdW-DF2, 0.33 (37%) in r²SCAN+rVV10, 0.18 (21%) in optB88-vdW and 0.27 (30%) in RPBE. These are too few for a pass.", "A lower arrangement may exist. A fragment that is no step's reactant has seldom had such a start.", "Of 161 random states and tops on covered faces, a search twice as long from another seed found one lower by over 0.1 eV for 29 (18%), by 1.12 eV at most, and only a higher one for 25. It found one for 1 of the 2 that had none.", "In 14 random cases with no spin in the narrower cells, VASP's r²SCAN+rVV10 gave the saddles' heights over their two ends within 0.008 eV of this program's on average (1.0% of their mean size), and 0.04 eV at worst."], "search": "The learned potential PET-MAD relaxed 56 starts, and then 48 changes to the lowest. The starts brought the free molecule down onto the layer or into a hole in it, or took its poses from the clean face, so a lower form may lie behind a barrier. Some were set aside, as two spectators came within bonding distance (13 starts). Another learned potential relaxed the lowest again. DFT relaxed 5 of the proposed structures.", "reaction": "Rh(cod)Cp(g) → Rh(cod)(Cp)*", "its_energy_eV": {"covered": {"rev-vdW-DF2": -1.02, "r²SCAN+rVV10": -1.28, "optB88-vdW": -1.24, "RPBE": 0.5, "range": "1.78 eV, 176% of their mean size (0.26 eV without RPBE)", "signs": "differ, but only by RPBE's"}, "clean": {"rev-vdW-DF2": -3.16, "r²SCAN+rVV10": -3.76, "optB88-vdW": -3.07, "RPBE": 0.18}}, "rise_from_the_clean_face_eV": {"rev-vdW-DF2": 2.15, "r²SCAN+rVV10": 2.48, "optB88-vdW": 1.83, "RPBE": 0.32, "range": "2.16 eV, 127% of their mean size (0.65 eV without RPBE)", "signs": "agree"}, "in_rev-vdW-DF2": {"bonded": "no bond to the slab", "bonded_on_the_clean_face": "Rh to 5 Rh; C to 1 Rh (×5)", "bonds_to_the_slab_Å": "none, and the nearest contact is 2.70 Å", "own_bonds_Å": {"Rh1–C2": 2.12, "Rh1–C4": 2.13, "C2–C4": 1.42, "C4–C6": 1.52, "C6–C9": 1.54, "Rh1–C12": 2.11, "C9–C12": 1.51, "Rh1–C14": 2.13, "C12–C14": 1.43, "C14–C16": 1.53, "C2–C19": 1.51, "C16–C19": 1.54, "Rh1–C22": 2.21, "Rh1–C24": 2.29, "C22–C24": 1.44, "Rh1–C26": 2.3, "C24–C26": 1.41, "Rh1–C28": 2.26, "C26–C28": 1.44, "Rh1–C30": 2.27, "C22–C30": 1.44, "C28–C30": 1.43}, "bader_charge_e": -0.06, "bader_charges_e": {"Rh1": 0.47, "C2": -0.08, "C4": -0.09, "C6": 0.06, "C9": 0.06, "C12": -0.08, "C14": -0.11, "C16": 0.04, "C19": 0.04, "C22": -0.12, "C24": -0.08, "C26": -0.09, "C28": -0.13, "C30": -0.13}, "work_function_eV": {"the_layer_alone": 3.48, "with_it": 3.4}, "wavenumbers_cm-1": "31 36 44 48 58 64 89 119 134 168 194 241 265 286 319 329 352 385 394 473 484 504 572 585 590 681 694 764 773 801 804 809 814 818 826 830 862 875 878 882 899 958 961 978 983 990 999 1002 1039 1049 1060 1075 1100 1141 1160 1169 1192 1214 1229 1244 1273 1284 1312 1315 1327 1342 1344 1353 1393 1411 1418 1425 1435 1439 1443 1463 2850 2882 2910 2915 2926 2942 2949 2949 2978 2990 2996 3023 3071 3092 3108 3134 3150", "to_the_nearest_spectators_Å": ["H17–H(l) 2.07", "H15–H(l) 2.07", "H31–H(l) 2.09"], "structure_Å": "Rh1 0.00 0.00 3.99; C2 1.85 -1.05 4.05; H3 2.68 -0.34 3.95; C4 1.22 -1.13 5.32; H5 1.59 -0.46 6.10; C6 0.58 -2.42 5.83; H7 0.76 -2.52 6.91; H8 1.06 -3.28 5.35; C9 -0.94 -2.43 5.55; H10 -1.46 -1.95 6.39; H11 -1.32 -3.47 5.49; C12 -1.28 -1.65 4.30; H13 -2.32 -1.30 4.26; C14 -0.62 -1.80 3.04; H15 -1.24 -1.56 2.16; C16 0.50 -2.79 2.77; H17 0.46 -3.08 1.71; H18 0.32 -3.72 3.35; C19 1.89 -2.20 3.07; H20 2.33 -1.84 2.13; H21 2.59 -2.98 3.45; C22 -1.44 1.51 3.24; H23 -2.35 1.23 2.72; C24 -1.30 1.77 4.65; H25 -2.08 1.68 5.40; C26 0.05 2.11 4.89; H27 0.49 2.34 5.86; C28 0.75 2.11 3.63; H29 1.80 2.34 3.50; C30 -0.18 1.78 2.60; H31 0.02 1.70 1.53; H(l) 0.35 -4.87 0.69; H(l) 0.23 -0.77 0.94; H(l) -1.25 3.13 0.69"}, "notes": ["Rh(cod)(Cp)* is bound differently on the clean face (Rh to 5 Rh; C to 1 Rh (×5)), so the two faces' values are of unlike states."], "doubts": ["Some of these results are doubtful; see the notes after them."], "notes_on_the_results": {"doubts": ["Rh(cod)(Cp)* on the clean face has a ring that lies on the slab, and holds its Rh by only one carbon, so it's well on the way to splitting."]}, "run_times": ["a search for a fragment's layers with the learned potential PET-MAD (200 atoms): 6,459 s on 16 vCPUs (Intel Xeon).", "anneals by molecular dynamics, and relaxations with a learned potential, and not DFT (148 atoms): 104 s on one shared H100.", "relaxations with a learned potential, and not DFT, 2 runs (148 to 179 atoms): 1 to 2 s each on one shared H100.", "rev-vdW-DF2 relaxation of a slab in our DFT code, 9 runs (148 to 179 atoms): 178 to 3,478 s each on 16 vCPUs (AMD EPYC, Intel Xeon).", "rev-vdW-DF2 single point on a slab in our DFT code, with a search for lower electronic states, 7 runs (148 to 179 atoms): 104 to 2,606 s each on 16 vCPUs (AMD EPYC, Intel Xeon).", "a search for a fragment's poses with the learned potential PET-MAD (151 atoms): 1,930 s on 16 vCPUs (Intel Xeon).", "a search for a fragment's poses among spectators with the learned potential PET-MAD (179 atoms): 2,354 s on 16 vCPUs (Intel Xeon).", "r²SCAN+rVV10 single point on a slab in our DFT code, with a search for lower electronic states, 4 runs (148 to 179 atoms): 378 to 606 s each on 16 vCPUs (AMD EPYC, Intel Xeon).", "optB88-vdW single point on a slab in our DFT code, with a search for lower electronic states, 4 runs (148 to 179 atoms): 132 to 235 s each on 16 vCPUs (AMD EPYC, Intel Xeon).", "RPBE single point on a slab in our DFT code, with a search for lower electronic states, 4 runs (148 to 179 atoms): 94 to 325 s each on 16 vCPUs (AMD EPYC, Intel Xeon).", "rev-vdW-DF2 force constants of an adsorbate by finite differences in our DFT code, 6 runs (179 atoms): 1,725 to 3,566 s each on 16 vCPUs (AMD EPYC, Intel Xeon).", "rev-vdW-DF2 relaxation with a molecule's height held in our DFT code, with the learned potential PET-MAD choosing the steps, 2 runs (179 atoms): 580 to 1,804 s each on 16 vCPUs (AMD EPYC)."]}